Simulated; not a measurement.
{"property": "capture of carriers at a defect's level", "host": "β-Si₃N₄", "formula": "Si3N4", "space_group": "P6_3/m", "defect": "an interstitial Si", "symbol": "Si_i", "level": "(-1/-2)", "series": ["Capture at the levels of Si_i in β-Si₃N₄", "Capture at the (-1/-2) level of Si_i in β-Si₃N₄, alone and with a neighbouring defect", "Capture at the (-1/-2) level of interstitials in β-Si₃N₄", "Capture at the (-1/-2) level of interstitial Si, in several hosts"], "method": "Every value is calculated by DFT, and not measured, in our plane-wave PAW DFT code. Each is under its method's name: the screened hybrid HSE06; DD-r²SCAN, which is r²SCAN with a share of 1/ε∞ = 0.248 of unscreened exact exchange; the middle-range hybrid HISS; or plain r²SCAN, whose gap is too narrow. The cell has 168 sites, on r²SCAN's lattice, with one mean-value k-point and smooth cutoffs centred on 480 eV (HSE06 and HISS) and 510 eV (DD-r²SCAN and r²SCAN). Each charge's start came from a search of many sites, shapes and spins in r²SCAN and HSE06. HSE06 relaxed those starts. To find two states that a downhill path joins, one charge's structure is then given the other charge and relaxed. Each method relaxed both states at those spins, and followed each along the line through the minima, with closed shells kept unpolarised. Lower electronic states were searched for at both minima's structures, and not at the other points. The points take a looser SCF tolerance than the default, which moved a test's energy by under 0.2 meV. Where the carrier leaves its orbital on the defect, the difference of the two curves is extended as a straight line. Levels have Kumagai and Oba's correction (Phys. Rev. B 89, 195205), and count from that method's own band edges. The ions beyond the cell are added, as a second vibration that a point charge displaces, to the relaxation energies, Huang–Rhys factors, light, barriers and cross-sections. Cross-sections follow Alkauskas, Yan and Van de Walle (Phys. Rev. B 90, 075202), on each method's anharmonic curves. All take HSE06's electron–phonon coupling with the bands within 26 meV of the edge, uncorrected for the cell's charge, and a point charge's Sommerfeld factor at HSE06's harmonic mean mass. That analysis is by our own code. There is no spin–orbit coupling, dispersion term, vibrational entropy or narrowing of the gap by vibrations.", "lab_check": {"result": "This kind missed most of the marks that were set before it was compared with measurements. Only its levels passed. The figures are HSE06's, mostly for Si, Ge and GaN, and no gate oxide or silicon nitride was checked.", "levels": "Passed in HSE06 and DD-r²SCAN, and missed in the other two. 55 of 57 were found, and missed by 0.13 eV on average (10% of the gap), and by up to 0.67. DD-r²SCAN's missed by 0.13, HISS's by 0.18 and r²SCAN's by 0.28. Differences within a host missed by 0.14 eV, which is 90% of their mean size, though those over 0.2 eV had the right sign in 93% of pairs. The only three in oxides (Ga₂O₃ and ZnO) were all about 0.4 eV too shallow (34 to 71% of their depth). HSE06's gaps of GaN and AlN are 8% too narrow, and the other hybrids' 5 to 16% too wide. Oxides' gaps may be further off.", "relaxation_energies": "Missed. 20 were too large by 0.17 eV on average (53% of the measured mean), as an offset and not a factor, and the other hybrids' were larger still. In GaN about 0.07 eV of that comes from how the measured ones are defined. Changes within a host were good to 28%, and those over 0.1 eV had the right sign in 96% of pairs. Ten phonon energies were 37% too low, largely as they leave out the ions beyond the cell.", "light": "Missed. All 16 energies were too low, by 0.45 eV on average (17%; DD-r²SCAN's missed by 12% and HISS's by 11%) and by up to 1.3 in ZnO, though changes over 0.2 eV within a host all had the right sign. Ten widths in GaN were within 11% on average, but their order was unreliable.", "cross_sections": "Missed badly. 30 of 44 got a value. The 16 that release under three times their relaxation energy were off by a median factor of 10, and by up to 10⁵. The other 14 were off by a median factor of about 6,000, and by up to 10¹⁰ or more, nearly all too low, as were all 7 at attractive centres.", "barriers": "Missed. The cross-sections' own had a value for only 11, which missed by 0.02 eV on average, or as much as their size. Of the 16 classical barriers on the curves, 8 were under 0.1 eV, and the rest were 0.12 to 2.3 eV. So a high barrier or a small cross-section here doesn't show that the real capture is slow."}, "known_error": "A random sample, of 69 levels of 25 defects, was repeated in HSE06 in a cell about twice as large, at one k-point. In gaps over 2 eV the levels moved by 0.3% of the gap on average, the relaxation energies by 1.5% of their mean and the barriers by 5% of theirs. In narrower gaps those were 1.3%, 7% and 27%, the last mostly in a few cases. Cross-sections typically moved under twofold, but at worst by over 10⁵ (in Ge). By the later, fuller set of those repeats, about one in nine distances between the minima, and one in seven Huang–Rhys factors, moved by 10% or more. Searching 26 crossings in all coordinates changed their barriers by about 20% of their mean, and lowered 5 by over 0.1 eV. In a small cell, VASP's HSE06 repeated 172 sums of the two relaxation energies to 0.3% of their mean in the wider gaps, and to 0.5% in the narrower. In one more it ended in another electronic state, and was 55% higher. A barrier that rests on an extended curve is rough. Searching 47 defects again, with three times the random moves, found a state that was over 0.1 eV lower at 5 of their 154 stable charges (3%), all in oxides.", "definitions": "Q is the mass-weighted distance along the straight line from the higher charge's minimum (x = 0) to the lower's (x = 1). A charge's relaxation energy is its energy at the other's structure above its own minimum. Its phonon energy is from the cell's curvature along Q about that minimum, and its Huang–Rhys factor counts the phonons in its relaxation. A barrier on the curves is the least classical energy at which the two states meet, with the carrier at its band's edge. Tunnelling or a crossing off the line can make a real activation energy far lower, and a repulsive centre's field adds to it. Marcus's is (released − λ)²/4λ, for the mean relaxation energy λ, where the two are within twofold. A capture is inverted if it releases more than the final charge's relaxation energy. Light's energies are vertical ones, between the level and that band's edge. They're given where they lie in the gap and both charges keep the carrier on the defect, and don't show that it glows. A width is at half height, for a Gaussian. It takes one vibration along the line for all those in the cell, and so is narrower than they would give wherever soft and stiff ones both take part. A cross-section is for direct capture by many phonons alone, into one final structure, and is the coefficient over √(3kT/m), with the density-of-states mass. It leaves out capture through excited or hydrogen-like states, other vibrations, Auger capture and light, so a real one can be far larger. The carrier is taken to be in its band, though many oxides trap holes by themselves. A host's atom between the sites, with an empty site beside it, has sometimes just swung aside by about 1 Å, with its bonds whole. A small v is a vacancy.", "band_gap_eV": {"HSE06": 5.77, "DD-r²SCAN": 6.95, "HISS": 6.62, "r²SCAN": 4.99}, "level_above_valence_band_eV": {"HSE06": 4.58, "DD-r²SCAN": 5.3, "HISS": 5.36, "r²SCAN": 3.93}, "distance_between_the_minima_u½Å": {"HSE06": 4.29, "DD-r²SCAN": 4.22, "HISS": 4.16, "r²SCAN": 4.41}, "longest_move_of_an_atom_Å": {"HSE06": 0.41, "DD-r²SCAN": 0.4, "HISS": 0.4, "r²SCAN": 0.4}, "part_of_each_relaxation_energy_from_ions_beyond_the_cell_eV": 0.21, "states": [{"charge": -1, "net_spin_μB": 1, "structure_in_HSE06": "One Si lies between the sites, with 2 N at 2.08 to 2.69 Å and 2 Si at 2.28 to 2.60 Å.", "relaxation_energy_eV": {"HSE06": 1.58, "DD-r²SCAN": 1.65, "HISS": 1.77, "r²SCAN": 1.51}, "phonon_energy_meV": {"HSE06": 34, "DD-r²SCAN": 35, "HISS": 37, "r²SCAN": 34}, "Huang_Rhys_factor": {"HSE06": 42.0, "DD-r²SCAN": 42.0, "HISS": 44.0, "r²SCAN": 40.0}}, {"charge": -2, "net_spin_μB": 0, "structure_in_HSE06": "One Si lies between the sites, with 2 N at 2.21 to 2.52 Å and 4 Si at 2.38 to 2.62 Å.", "relaxation_energy_eV": {"HSE06": 0.92, "DD-r²SCAN": 0.96, "HISS": 0.88, "r²SCAN": 0.96}, "phonon_energy_meV": {"HSE06": 34, "DD-r²SCAN": 35, "HISS": 34, "r²SCAN": 35}, "Huang_Rhys_factor": {"HSE06": 23.0, "DD-r²SCAN": 23.0, "HISS": 22.0, "r²SCAN": 23.0}}], "electron_capture": {"reaction": "Si_i(-1) + e⁻ → Si_i(-2)", "centre": "repulsive", "energy_released_eV": {"HSE06": 1.19, "DD-r²SCAN": 1.66, "HISS": 1.26, "r²SCAN": 1.06}, "barrier_on_the_curves_eV": {"HSE06": 0.06, "r²SCAN": 0.01}, "Marcus's_barrier_eV": {"HSE06": 0.0, "DD-r²SCAN": 0.02, "r²SCAN": 0.01}, "emitted_light_eV": {"HSE06": 0.27, "DD-r²SCAN": 0.69, "HISS": 0.39, "r²SCAN": 0.1}, "its_width_at_0_K_eV": {"DD-r²SCAN": 0.42}, "absorbed_light_that_frees_the_carrier_eV": {"HSE06": 2.77, "DD-r²SCAN": 3.31, "HISS": 3.03, "r²SCAN": 2.57}, "doubts_on_the_cross_section": "The coupling along the line is very weak, as it is where symmetry forbids it, so other vibrations, or a band just past the edge, may carry the capture. With the coupling at Si_i(-1) instead, HSE06 gives 5.7e-22 cm².", "direct_multiphonon_cross_section_at_300_K_cm²": {"HSE06": 2.4e-20, "DD-r²SCAN": 4.9e-22, "HISS": 9.4e-21, "r²SCAN": 6.1e-20}, "its_range_among_the_hybrids_in_decades": 1.7, "in_HSE06": {"coupling_eV_per_u½Å": 0.0009, "coupling_taken_at": "Si_i(-2)", "Sommerfeld_factor_at_300_K": 0.0019, "coefficient_at_300_K_cm³_per_s": 3.3e-13, "cross_section_cm²": {"150 K": 3.4e-21, "450 K": 5.8e-20}, "its_activation_energy_near_300_K_eV": 0.06}}, "hole_capture": {"reaction": "Si_i(-2) + h⁺ → Si_i(-1)", "centre": "attractive", "energy_released_eV": {"HSE06": 4.58, "DD-r²SCAN": 5.3, "HISS": 5.36, "r²SCAN": 3.93}, "barrier_rests_on_an_extended_curve_in": "HSE06, DD-r²SCAN, HISS and r²SCAN", "barrier_on_the_curves_eV": {"HSE06": "over 2.5", "DD-r²SCAN": "over 2.5", "HISS": "over 2.5"}, "Marcus's_barrier_eV": {"HSE06": 2.21, "DD-r²SCAN": "over 2.5", "r²SCAN": 1.47}, "emitted_light_eV": {"HSE06": 2.99, "DD-r²SCAN": 3.65, "HISS": 3.59, "r²SCAN": 2.42}, "its_width_at_0_K_eV": {"HSE06": 0.54, "DD-r²SCAN": 0.55, "HISS": 0.57, "r²SCAN": 0.52}, "absorbed_light_that_frees_the_carrier_eV": {"HSE06": 5.5, "DD-r²SCAN": 6.26, "HISS": 6.24, "r²SCAN": 4.89}, "doubts_on_the_cross_section": "An attractive centre often captures much faster through its hydrogen-like states.", "direct_multiphonon_cross_section_at_300_K_cm²": {"HSE06": "under 1e-24", "DD-r²SCAN": "under 1e-24", "HISS": "under 1e-24", "r²SCAN": "under 1e-24"}, "in_HSE06": {"coupling_eV_per_u½Å": 0.013, "coupling_taken_at": "Si_i(-1)", "Sommerfeld_factor_at_300_K": 41.0}}, "agreement_between_methods": {"the_level_lies": {"in the gap's upper half": "HSE06, DD-r²SCAN, HISS and r²SCAN"}, "the_lower_barrier_on_the_curves_is": {"the electron's": "HSE06, DD-r²SCAN, HISS and r²SCAN"}, "the_electron's_capture_is": {"inverted": "HSE06, DD-r²SCAN, HISS and r²SCAN"}, "the_hole's_capture_is": {"inverted": "HSE06, DD-r²SCAN, HISS and r²SCAN"}, "range_of_λ_among_the_hybrids_as_percent_of_its_mean": 5}, "atoms_in_HSE06": {"orbital_that_takes_the_carrier": "By Löwdin's projections at x = 0.5 and one k-point, which can make like atoms differ, it has 65% on Si1 (mostly p), and 2% on the half of the atoms that is furthest from the defect.", "bonds_and_near_distances_that_change_most_Å_from_-1_to_-2": ["Si3–Si1 2.837 → 2.380", "Si4–Si1 2.837 → 2.381", "N1–Si1 2.085 → 2.214", "Si2–Si1 2.280 → 2.395", "Si3–N5 1.719 → 1.829", "Si4–N6 1.719 → 1.829"], "columns": "atom | place at x = 0, in Å from the defect's middle | move to x = 1, in Å | moments at x = 0 and 1, in μB | Bader charges likewise", "nearest_atoms": ["Si1 | 0.00 0.00 0.00 | 0.07 -0.23 0.00 | 0.53 0.00 | -0.35 -0.64", "N1 | 1.01 -1.82 0.00 | 0.36 -0.20 0.00 | 0.02 0.00 | -2.45 -2.35", "Si2 | -1.98 -1.13 0.00 | -0.06 -0.22 0.00 | 0.03 0.00 | 2.95 2.97", "N2 | -2.63 0.58 0.00 | 0.28 -0.12 0.00 | 0.00 0.00 | -2.37 -2.36", "Si3 | 0.21 -2.40 -1.50 | -0.05 0.24 0.11 | 0.03 0.00 | 3.17 2.85", "Si4 | 0.21 -2.40 1.50 | -0.05 0.24 -0.11 | 0.03 0.00 | 3.17 2.86", "N3 | -1.43 -1.90 1.56 | -0.17 -0.10 0.05 | 0.04 0.00 | -2.38 -2.40", "N4 | -1.43 -1.90 -1.56 | -0.17 -0.10 -0.05 | 0.04 0.00 | -2.38 -2.40"]}, "curves_in_HSE06": {"columns": "x | Q in u½Å | the cell's energy in eV above its own minimum, of Si_i(-1) | of Si_i(-2). Brackets mark a point that the curve leaves out, as one charge's electrons are changing their state there or before it, and a dash one that wasn't obtained.", "points": ["-0.85 | -3.63 | 2.610 | 3.663", "-0.64 | -2.74 | 1.414 | 2.461", "-0.44 | -1.88 | 0.620 | 1.624", "-0.27 | -1.15 | 0.216 | 1.146", "0.00 | 0.00 | 0.000 | 0.716", "0.25 | 1.07 | 0.135 | 0.509", "0.50 | 2.14 | 0.439 | 0.326", "0.75 | 3.22 | 0.829 | 0.116", "1.00 | 4.29 | 1.377 | 0.000", "1.30 | 5.57 | (2.471) | 0.292", "1.42 | 6.07 | – | 0.619", "1.60 | 6.85 | – | 1.425", "1.77 | 7.61 | – | 2.628"]}, "host_crystal": {"primitive_cell_Å": ["0.0000 0.0000 -2.9061", "3.8027 -6.5865 0.0000", "-7.6055 0.0000 0.0000"], "supercell_matrix": [[0, 2, 1], [0, 1, -1], [-4, -1, 0]], "nearest_image_Å": 13.2, "means_over_directions_in_r²SCAN": {"optical_permittivity": 4.02, "static_permittivity": 7.75, "mean_longitudinal_optical_phonon_meV": 130}, "masses_of_one_band_and_valley_in_HSE06": {"electron": {"density_of_states": 0.71, "harmonic_mean": 0.47}, "hole": {"density_of_states": 1.0, "harmonic_mean": 0.96}}}, "run_times": ["HSE06 relaxation and search for lower electronic states in our DFT code, 3 runs (169 atoms): 18 to 24 s each on one H200.", "HSE06 in our DFT code: both charges' relaxations, the points of both curves, and the searches for lower electronic states (169 atoms): 116 s on one H200.", "HSE06 relaxation of the perfect supercell, and band edges in the primitive cell, in our DFT code (168 atoms): 27 s on one H200.", "HSE06 electron–phonon couplings with the band edges in our DFT code (169 atoms): 103 s on one H200.", "DD-r²SCAN in our DFT code: both charges' relaxations, the points of both curves, and the searches for lower electronic states (169 atoms): 158 s on one H200.", "DD-r²SCAN relaxation of the perfect supercell, and band edges in the primitive cell, in our DFT code (168 atoms): 17 s on one H200.", "HISS in our DFT code: both charges' relaxations, the points of both curves, and the searches for lower electronic states (169 atoms): 185 s on one H200.", "HISS relaxation of the perfect supercell, and band edges in the primitive cell, in our DFT code (168 atoms): 37 s on one H200.", "r²SCAN in our DFT code: both charges' relaxations, the points of both curves, and the searches for lower electronic states (169 atoms): 373 s on 32 vCPUs (AMD EPYC).", "r²SCAN relaxation of the perfect supercell, and band edges in the primitive cell, in our DFT code (168 atoms): 12 s on 32 vCPUs (AMD EPYC)."]}